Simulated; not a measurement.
{"formula": "SrPd5", "space_group": "P6/mmm", "property": "Bader charges", "method": {"name": "r²SCAN, with Bader's analysis of the density", "program": "our DFT code", "known_error": "In our tests on over 100 crystals, our DFT code's and VASP's mean charges of an element differed by 0.01 e in the median, and by about 0.3 e at most, in perchlorates, where our DFT code's match a calculation with all the electrons."}, "notes": ["A Bader charge is not an oxidation state: in a salt it's usually smaller, and in an alloy it also counts how the atoms share the space.", "Our own script averages the atoms' charges, and gives any maximum of the density on a bond between two like atoms of a non-metal or metalloid to those atoms.", "Electrons between the atoms, as in an electride, count as an atom's unless the density has a maximum there."], "values": {"mean_charges_e": {"Sr": 1.44, "Pd": -0.29}, "mean_basin_volumes_Å3": {"Sr": 17.8, "Pd": 18.7}}, "structure": {"cell": {"a": 5.413, "c": 4.388}, "sites": [["Sr", "1a", 0, 0, 0], ["Pd", "2c", "1/3", "2/3", 0], ["Pd", "3g", 0.5, 0, 0.5]], "relaxed_in": "r²SCAN", "starting_structure": "a measured one from the Crystallography Open Database"}, "ground_state": {"method": "r²SCAN", "program": "our DFT code", "energy_above_hull_meV_per_atom": 0, "magnetic_order": "none"}, "run_times": {"this_property": ["Our DFT code, r²SCAN single point with Bader charges (6 atoms, 891 k-points): 9 s on 4 vCPUs (AMD EPYC)."]}}